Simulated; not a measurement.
{"subject": "Diffusion of one Ru adatom on Cu(100) with Ag in a quarter of its top layer", "series": ["Adatoms on Cu(100) with Ag in a quarter of its top layer, in which the adatom changes", "Ru adatoms on Cu(100), with a solute in a quarter of its top layer, in which the solute changes"], "substrate": "The cell has Ag₄Cu₇₆ and one adatom, in 10.07 × 10.07 Å at 90°, and is 22.6 Å high. It was cut from the fcc crystal (a = 3.561 Å in r²SCAN+rVV10), with close-packed rows along x, and its lowest 32 atoms are held. The added element's arrangement is a chosen model, p(2×2), and wasn't compared with others, such as mixed, clustered or misfitted ones. The clean slab was relaxed in each semilocal method, also from one random shake, which found nothing lower by over 0.02 eV. No other reconstruction was tried, whatever the real face does.", "method": {"r²SCAN+rVV10": "Plane-wave PAW in the DFT code, with a cutoff of 450 eV (the middle of a smooth one), 3 × 3 k-points centred on Γ, Gaussian smearing of 0.15 eV extrapolated to zero, and a dipole correction. Spin is collinear, with a free moment. Each site and saddle is converged to 0.03 eV/Å on DFT's own forces, and each saddle's DFT curvature along its path is negative or nearly zero, unless a doubt says otherwise. Forces had an SCF tolerance of 1e-6 eV an atom, which is looser than the default. Each energy had the default, and the program's search for lower electronic states.", "PBEsol": "Converged in the same way at its own lattice constant (+0.1%), with a cutoff of 420 eV. Its points began at r²SCAN+rVV10's, and it had no search of its own for other sites or paths.", "RPBE": "Converged in the same way at its own lattice constant (+3.2%), with a cutoff of 420 eV. Its points began at r²SCAN+rVV10's, and it had no search of its own for other sites or paths.", "search": "The learned potential PET-MAD-S v1.6.0, corrected to this case's 25 r²SCAN+rVV10 points, proposed the structures. From 9 unlike places it found 1 site and traced 2 paths between sites, and 5 exchanges with one surface atom, of which DFT followed the lowest if it came within about 0.6 eV of the hops. Every energy here is DFT's, but which sites a saddle joins, and the stability of each point in other directions, rest on that corrected potential.", "left_out": "The energies have no zero-point or thermal part, and no spin–orbit coupling. The cell is neutral, and the surface has no defects but those named."}, "known_errors": ["No measurement on a strained, capped, alloyed or partly covered metal was compared. Against 87 measured barriers on flat faces, mostly of metals, r²SCAN+rVV10's median error is 26% (0.08 eV), more often too high than too low, which misses our mark of 20%. Between cases that share an adatom or a substrate and differ by over 0.1 eV, it has the right order in 169 of 186 pairs, with a mean error of 47% of the mean difference. The measurements have errors too, and those of different laboratories sometimes differ severalfold. On the 67 that all three have, the median errors are 25% in r²SCAN+rVV10, 26% in PBEsol and 19% in RPBE.", "Against 26 measured adsorption energies of metal atoms, nearly all on metals, r²SCAN+rVV10's median error is 26% (0.53 eV; always guessing the measured median gives 15%), and it binds too strongly in 21. That misses our mark of 10%.", "A harder search from other starts, begun on another potential, was made for 24 random cases of this sort. It changed none of 31 barriers by over 0.03 eV, and 2 more had a value in only one of the searches. Rearranged structures are only met by chance, and it met one over 0.1 eV below the usual search's lowest in 1 of those cases. In one its lowest site was 1.6 eV (20%) higher.", "In 15 random cases on flat metals, two more layers with a finer k-mesh and more vacuum changed barriers by a mean of 0.01 eV (2% of their mean size) and at most 0.03 eV, and adsorption energies by a mean of 0.04 eV (1% or less of their mean size) and at most 0.14 eV. In 1 case the larger cell gave no barrier. In one more the two cells' lowest sites were unlike structures, 2.8 eV apart.", "In 11 random cases on flat metals, a wider cell changed barriers by a mean of 0.01 eV (3% of their mean size) and at most 0.07 eV, and adsorption energies by a mean of 0.04 eV (1% of their mean size) and at most 0.11 eV. In one more the two cells' lowest sites were unlike structures, 1.1 eV apart."], "meanings": "An adsorption energy is from the clean slab and the free atom, and is negative where the atom binds. A barrier for hopping is the highest saddle on the lowest route that was found from the adatom's lowest site to a copy of it, less that site's energy. A structure counts as rearranged, and not as a site, if an atom of the slab has left its place, or if the adatom lies over 2 Å below where it would touch the slab from above (by covalent radii).", "doubts": ["Some of these results are doubtful; see the notes after them."], "energies_eV": {"barrier for hopping, in the easiest direction": {"r²SCAN+rVV10": 0.611, "PBEsol": 0.794, "RPBE": 0.633}, "adsorption energy": {"r²SCAN+rVV10": -3.598, "PBEsol": -4.228, "RPBE": -2.91}, "adsorption energy in the rearranged structure": {"r²SCAN+rVV10": -4.687}}, "not_found": ["The barrier for exchange with a surface atom isn't given in r²SCAN+rVV10, PBEsol and RPBE, as r²SCAN+rVV10's lowest route slides a whole endless row of the surface, which only so small a cell allows. That route's top lies 0.42, 0.32 and 0.23 eV above the site."], "agreement_between_methods": ["The barrier for hopping spans 0.183 eV among these 3 methods, or 27% of their mean size.", "The adsorption energy spans 1.318 eV among these 3 methods, or 37% of their mean size.", "They agree on the sign of each energy that more than one of them gives."], "rates_per_second": {"about": "At 25, 100, 250 and 400 °C, for crossing one copy of that saddle from the site that its barrier counts from, by transition-state theory with no tunnelling or recrossing. Every method takes r²SCAN+rVV10's prefactors, which treat the adatom alone, on a held slab, as a quantum harmonic oscillator. The prefactors haven't been checked against measurements, and an error of 0.1 eV in a barrier changes a rate 49-fold at 25 °C and 5.6-fold at 400 °C.", "hopping, in the easiest direction": {"prefactor": "4.4e12, 4.4e12, 4.4e12, 4.4e12 (from vibrations of 2.9, 3.7 and 4.7 THz at the site, and 2.2 and 5.3 THz across the saddle)", "r²SCAN+rVV10": "2.1e2, 2.5e4, 5.7e6, 1.2e8", "PBEsol": "1.7e-1, 8.4e1, 9.9e4, 5.0e6", "RPBE": "8.9e1, 1.2e4, 3.5e6, 8.0e7", "fastest_over_slowest": "1.2e3, 3.0e2, 58, 23"}}, "routes_in_r²SCAN+rVV10": {"barrier for hopping, in the easiest direction": "Routes of this height span the whole plane. On the corrected potential one of them has 2 moves, of 2.0 and 3.0 Å, and advances by (-5.0, 0.0) Å."}, "sites_and_saddles_in_r²SCAN+rVV10": {"lowest site": {"place": "0.3 Å from a fourfold hollow", "nearest_neighbours_A": "1 Cu at 2.40, 2 Cu at 2.48, 1 Ag at 2.68", "height_over_the_clean_slab's_outermost_atom_A": 1.43, "most_displaced_atom_of_the_slab": "Ag, by 0.18 Å", "adatom's_Bader_charge_e": 0.01, "adatom's_Hirshfeld_moment_muB": 2.32, "cell's_moment_muB": 2.22, "change_in_the_work_function_eV": -0.23, "atoms_around_the_adatom_A": "Ru 0.00 0.00 0.00; Cu -1.12 -1.12 -1.80; Cu 1.49 -0.96 -1.73; Cu -0.96 1.49 -1.73; Ag 1.62 1.62 -1.39; Cu 0.24 0.24 -3.52; Ag 1.47 -3.47 -1.40; Ag -3.47 1.47 -1.40; Cu -1.04 -3.58 -1.79; Cu -3.58 -1.04 -1.79; Cu 0.23 -2.28 -3.52; Cu -2.28 0.23 -3.52"}, "saddle of the hop": {"energy_over_the_lowest_site_eV": 0.611, "place": "the site atop an atom", "nearest_neighbours_A": "1 Cu at 2.30, 2 Ag at 2.86", "height_over_the_clean_slab's_outermost_atom_A": 1.53, "most_displaced_atom_of_the_slab": "Cu, by 0.41 Å", "adatom's_Bader_charge_e": 0.07, "adatom's_Hirshfeld_moment_muB": 2.62, "cell's_moment_muB": 2.5, "change_in_the_work_function_eV": -0.29, "adatom's_rough_share_of_the_motion_along_the_path": 0.92, "atoms_around_the_adatom_A": "Ru 0.00 0.00 0.00; Cu 0.00 0.00 -2.30; Ag 0.00 2.45 -1.46; Ag 0.00 -2.45 -1.46; Cu 2.41 0.00 -1.78; Cu -2.41 0.00 -1.78; Cu 2.51 2.51 -1.86; Cu 2.51 -2.51 -1.86; Cu -2.51 -2.51 -1.86; Cu -2.51 2.51 -1.86; Cu -1.32 1.31 -3.70; Cu 1.32 1.31 -3.70; Cu -1.32 -1.31 -3.70; Cu 1.32 -1.31 -3.70"}, "saddle of the exchange, whose barrier isn't given": {"nearest_neighbours_A": "1 Cu at 2.36, 1 Cu at 2.39, 1 Cu at 2.40, 1 Cu at 2.69, 1 Ag at 2.71, 1 Ag at 2.73", "height_over_the_clean_slab's_outermost_atom_A": 0.79, "most_displaced_atom_of_the_slab": "Cu, by 2.30 Å, with its neighbours 1 Cu at 2.32, 1 Cu at 2.33, 1 Ru at 2.36, 1 Ag at 2.81 Å", "adatom's_Bader_charge_e": -0.04, "adatom's_Hirshfeld_moment_muB": 2.06, "cell's_moment_muB": 2.14, "change_in_the_work_function_eV": -0.04, "adatom's_rough_share_of_the_motion_along_the_path": 0.61, "atoms_around_the_adatom_A": "Ru 0.00 0.00 0.00; Cu 2.35 -0.01 0.30; Cu -1.51 1.45 -1.15; Cu -1.60 -1.38 -1.13; Cu -0.17 0.02 -2.68; Ag 1.14 -2.38 -0.60; Ag 1.11 2.42 -0.60; Cu 2.27 0.01 -2.81; Cu -0.19 -2.48 -2.90; Cu -0.19 2.55 -2.91; Cu -2.71 0.03 -2.85; Cu 3.51 1.34 -1.19; Cu 3.61 -1.30 -1.16; Cu -1.21 -3.78 -1.12"}, "end of the exchange": {"nearest_neighbours_A": "1 Cu at 2.48, 2 Cu at 2.54, 1 Cu at 2.55, 2 Cu at 2.59, 1 Cu at 2.60, 1 Ag at 2.63, 1 Ag at 2.67", "height_over_the_clean_slab's_outermost_atom_A": -0.23, "most_displaced_atom_of_the_slab": "Cu, by 2.61 Å, with its neighbours 1 Cu at 2.37, 1 Cu at 2.41, 1 Ru at 2.48, 1 Ag at 2.58 Å", "place": "in the place of the atom that it pushed out", "adatom's_Bader_charge_e": -0.09, "adatom's_Hirshfeld_moment_muB": 1.39, "cell's_moment_muB": 1.59, "change_in_the_work_function_eV": -0.1, "atoms_around_the_adatom_A": "Ru 0.00 0.00 0.00; Cu 1.51 1.06 1.66; Cu 1.24 1.20 -1.86; Cu -2.54 -0.08 -0.11; Cu -1.27 1.21 -1.85; Cu 1.24 -1.33 -1.84; Cu 2.59 -0.12 -0.09; Cu -1.26 -1.33 -1.85; Ag -0.01 -2.61 0.29; Ag -0.10 2.64 0.40; Cu 2.44 2.43 -0.09; Cu -2.56 2.42 -0.12; Cu -2.52 -2.59 -0.12; Cu 2.50 -2.61 -0.12; Cu -0.01 -0.07 -3.63"}, "rearranged structure": {"energy_over_the_lowest_site_eV": -1.088, "nearest_neighbours_A": "1 Cu at 2.50, 1 Cu at 2.52, 1 Cu at 2.54, 1 Cu at 2.57, 1 Cu at 2.59, 1 Cu at 2.60, 1 Cu at 2.61, 2 Ag at 2.70", "height_over_the_clean_slab's_outermost_atom_A": -0.23, "most_displaced_atom_of_the_slab": "Cu, by 2.55 Å, with its neighbours 1 Cu at 2.39, 1 Cu at 2.44, 1 Cu at 2.47, 1 Ru at 2.50, 2 Cu at 2.51, 1 Cu at 2.52, 1 Cu at 2.57, 1 Ag at 2.65 Å", "adatom's_Bader_charge_e": -0.1, "adatom's_Hirshfeld_moment_muB": 1.42, "cell's_moment_muB": 1.6, "change_in_the_work_function_eV": -0.21, "atoms_around_the_adatom_A": "Ru 0.00 0.00 0.00; Cu -2.49 0.10 -0.08; Cu 0.06 -2.51 -0.10; Cu -1.20 -1.20 -1.88; Cu 1.32 -1.19 -1.86; Cu -1.21 1.33 -1.87; Cu 1.31 1.31 -1.82; Cu 0.06 2.61 -0.07; Ag 2.68 0.09 0.27; Ag -1.31 1.48 1.84; Cu -2.44 -2.34 -0.09; Cu 2.56 -2.42 -0.12; Cu -2.51 2.57 -0.12; Cu 0.06 0.07 -3.64; Cu 2.56 2.60 -0.11"}}, "clean_surface": {"work_function_eV": {"r²SCAN+rVV10": 4.53, "PBEsol": 4.59, "RPBE": 4.24}, "top_layer's_d_band_centre_from_the_Fermi_level_eV": {"r²SCAN+rVV10": {"Ag": -4.59, "Cu": -2.55}}}, "free_atom": {"moment_muB": {"r²SCAN+rVV10": 4.0, "PBEsol": 4.0, "RPBE": 4.0}}, "notes_on_the_results": {"doubts": ["The search met a structure in which the atom has gone beneath the surface, or displaced or reacted with its atoms, and which is 1.09 eV lower in r²SCAN+rVV10. So any barriers are those of a metastable adatom, and the barrier to that structure, which wasn't calculated, may be lower."]}, "run_times": ["r²SCAN+rVV10 relaxation of a bulk metal in the DFT code (1 atoms): 8 s on 8 vCPUs (AMD EPYC).", "r²SCAN+rVV10 relaxation of a clean slab (80 atoms): 555 s on 16 vCPUs (AMD EPYC).", "search for sites and paths on the learned potential PET-MAD-S v1.6.0 (81 atoms): 592 s on 8 vCPUs (Intel Xeon).", "r²SCAN+rVV10 single points that steer the search in the DFT code, 7 runs (81 atoms): 88 to 579 s each on 16 vCPUs (AMD EPYC, Intel Xeon, Intel Xeon 6975P-C).", "search for sites and paths on the learned potential PET-MAD-S v1.6.0, corrected to the DFT points so far, 3 runs (81 atoms): 273 to 577 s each on 8 vCPUs (AMD EPYC).", "r²SCAN+rVV10 points that settle a minimum, and its search for lower states, in the DFT code, 3 runs (81 atoms): 464 to 569 s each on 16 vCPUs (AMD EPYC).", "r²SCAN+rVV10 points that settle a saddle, and its search for lower states, in the DFT code, 2 runs (81 atoms): 731 to 1,569 s each on 16 vCPUs (AMD EPYC, AMD EPYC 9755).", "r²SCAN+rVV10 single point of a clean slab, with the search for lower states, in the DFT code (80 atoms): 539 s on 16 vCPUs (AMD EPYC).", "r²SCAN+rVV10 states of a free atom in the DFT code (1 atoms): 40 s on 8 vCPUs (AMD EPYC).", "r²SCAN+rVV10 single points for the adatom's vibrations in the DFT code, 2 runs (81 atoms): 607 to 707 s each on 16 vCPUs (AMD EPYC).", "PBEsol relaxation of a bulk metal in the DFT code (1 atoms): 7 s on 8 vCPUs (AMD EPYC).", "PBEsol relaxation of a clean slab, 2 runs (80 atoms): 27 to 384 s each on 16 vCPUs (AMD EPYC).", "PBEsol single point of a clean slab, with the search for lower states, in the DFT code (80 atoms): 364 s on 16 vCPUs (AMD EPYC).", "PBEsol states of a free atom in the DFT code (1 atoms): 14 s on 8 vCPUs (AMD EPYC).", "PBEsol points that settle a minimum, and its search for lower states, in the DFT code (81 atoms): 721 s on 16 vCPUs (Intel Xeon).", "PBEsol points that settle a saddle, and its search for lower states, in the DFT code, 2 runs (81 atoms): 369 to 1,202 s each on 16 vCPUs (AMD EPYC, Intel Xeon).", "RPBE relaxation of a bulk metal in the DFT code (1 atoms): 6 s on 8 vCPUs (AMD EPYC).", "RPBE relaxation of a clean slab, 2 runs (80 atoms): 27 to 436 s each on 16 vCPUs (AMD EPYC).", "RPBE single point of a clean slab, with the search for lower states, in the DFT code (80 atoms): 359 s on 16 vCPUs (AMD EPYC).", "RPBE states of a free atom in the DFT code (1 atoms): 16 s on 8 vCPUs (AMD EPYC).", "RPBE points that settle a minimum, and its search for lower states, in the DFT code (81 atoms): 285 s on 16 vCPUs (AMD EPYC).", "RPBE points that settle a saddle, and its search for lower states, in the DFT code, 2 runs (81 atoms): 442 to 869 s each on 16 vCPUs (AMD EPYC, Intel Xeon)."]}